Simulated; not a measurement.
{"formula": "Ge3Si", "space_group": "P-4m2", "property": "a calculation that gave no result", "of": {"calculation": "a search for hops corrected by DFT", "settings": {"ion": "Ge", "by": "interstitial", "charge": 0, "directions": 3}}, "method": {"name": "a search for hops corrected by DFT, for the crystal as relaxed in r²SCAN", "program": "UPET 0.3.1, and the DFT code"}, "structure": {"cell": {"a": 3.967, "c": 5.604}, "sites": [["Ge", "1a", 0, 0, 0], ["Ge", "2g", 0, 0.5, 0.2557], ["Si", "1c", 0.5, 0.5, 0.5]], "relaxed_in": "r²SCAN", "starting_structure": "an ordered model of a disordered alloy, made by putting other elements into a structure from the Materials Project or the Crystallography Open Database and relaxing it with the learned potential PET-OMat"}, "ground_state": {"method": "r²SCAN", "program": "dft", "energy_above_hull_meV_per_atom": 8, "magnetic_order": "none"}, "notes_on_the_results": {"notes": ["No barrier is given for interstitial Ge in a neutral cell in all three directions, since DFT didn't settle the saddle in 10 steps from the learned potential's structure. The search ran in the learned potential PET-MAD, in a supercell of 64 atoms that repeats every 11.2 Å, with the crystal's lattice held. The supercell is neutral, but its interstitial may pass charge to the crystal's bands, and a real one may be charged. As the potential relaxes it in this supercell, without DFT, the interstitial can rest in several forms. Form A is at (0.50, 0.00, 0.25), with 2 Si at 2.51 Å and 8 Ge at 2.59 to 2.92 Å. Form B, which is 0.12 eV higher, is at (0.50, 0.50, 0.00), with 8 Ge at 2.62 to 2.88 Å and 2 Si at 2.81 Å. Form C, which is 0.20 eV higher, is at (0.00, 0.00, 0.50), with 6 Ge at 2.58 to 2.88 Å and 4 Si at 2.80 to 2.86 Å. In r²SCAN, form A is the lowest, and form B is 0.09 eV higher and form C is 0.28 eV higher. Energies are counted from the interstitial's lowest form, and the potential's values, in the same supercell, are in brackets. Those, and the lengths of the hops, come from structures that the potential relaxed and DFT didn't. The interstitial's hops calculated in r²SCAN are one from form A to form C, of 2.41 Å along ⟨201⟩, with its saddle at −0.07 eV (0.56); one from form B to form C, in which 2 atoms move together, by 2.46 and 2.39 Å, at 0.14 eV (0.51); one from form A to form A, in which 2 atoms move together, by 2.43 and 2.43 Å, at 0.73 eV (0.48). DFT's steps broke off before they had settled the saddle at 0.73 eV, so that energy is only the last step's, and is no result. For the lowest interstitial, the form that is 0.09 eV higher and the form that is 0.28 eV higher, DFT's energy is that of a structure which the potential relaxed and DFT didn't. The potential's own energies, on structures that it relaxed and DFT didn't, give 0.51 eV in this supercell. Taken as they stand, DFT's give a path in all three directions at 0.35 eV above the saddle that has sunk lowest. That figure comes from a run that broke down, so it is no result. For such a defect a potential can be much farther from DFT than for a simple ion in a salt. In the supercell the potential has 0.50 eV for the saddle that limits its own easiest path, and on the same structures, with no atom moved, a second potential, PET-OMat, has 0.55 eV.", "The remaining notes are on the crystal's structure and ground state.", "At its size, the gap in r²SCAN is typically 20 to 40% too narrow, by our tests, and can be under half the real one."]}, "run_times": {"this_calculation": ["The learned potential PET-MAD, relaxations and nudged elastic bands for an interstitial's hops (65 atoms, at least 7 paths, minima and saddles relaxed again with 321 atoms): 2.1 min on 16 vCPUs (Intel Xeon).", "The learned potential PET-MAD, finite-difference Hessian to precondition DFT's steps, 6 runs (65 atoms): 41 to 61 s each on 4 vCPUs, summing to 5.1 min.", "r²SCAN single point, 21 runs (65 atoms, 9 k-points, spin-polarised): 42 to 78 s each on 16 vCPUs (AMD EPYC), summing to 20 min.", "Together these used 6.3 vCPU-hours."]}}